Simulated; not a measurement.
{"formula": "MnHCl3", "space_group": "P-1", "property": "effective masses", "method": {"name": "r²SCAN+U+rVV10 without spin–orbit coupling or phonons, as the bare bands' conductivity masses, averaged over each edge's carriers at 300 K", "program": "The DFT code and BoltzTraP2 26.3.1", "known_error": "We have no test on magnets, whose masses depend strongly on the functional and the U."}, "notes": ["A carrier's mass is the harmonic mean over directions.", "The distance to the next band is the least at one k-point, among the states within 0.1 eV of the edge.", "The moments are held in their order, which a real crystal may have lost at 300 K. Another order, even of nearly the same energy, can halve or double a heavy mass.", "Values are capped at 50 mₑ. A heavier mass is only rough, and the interpolation's noise can make it far too light.", "These masses can depend strongly on the U, and with the same U two codes differed by a quarter in one of our tests. Real carriers in such a crystal may hop as small polarons, which are left out.", "The remaining notes are on the crystal's structure and ground state.", "In our tests on five chlorides and bromides, the gap in r²SCAN with a U was up to 1.5 eV too narrow.", "r²SCAN+U+rVV10 can choose the wrong magnetic order, or give one to a crystal that really has none."], "caution": "The crystal's structure or ground state is in some doubt; see the notes after the results.", "values": {"electron_mass_mₑ": 2.5, "electron_masses_by_direction_mₑ": {"along a": 0.82, "at 7° from c": "over 50", "at 6° from the normal to the ac plane": "over 50"}, "electron_density_of_states_mass_mₑ": 5.8, "effective_density_of_conduction_states_at_300_K_per_cm3": 3.5e+20, "distance_to_the_next_conduction_band_of_its_spin_eV": 0.11, "hole_mass_mₑ": 2.0, "hole_masses_by_direction_mₑ": {"along a": 0.68, "at 8° from the normal to the ac plane": "over 50", "at 8° from c": "over 50"}, "hole_density_of_states_mass_mₑ": 5.4, "effective_density_of_valence_states_at_300_K_per_cm3": 3.2e+20, "distance_to_the_next_valence_band_of_its_spin_eV": 0.08}, "structure": {"cell": {"a": 3.663, "b": 7.065, "c": 8.661, "alpha": 71.65, "beta": 87.46, "gamma": 76.67}, "sites": [["Mn", "2i", 0.182, 0.1903, 0.3327], ["H", "2i", 0.2963, 0.3532, 0.9183], ["Cl", "2i", 0.1368, 0.2139, 1.0197], ["Cl", "2i", 0.1996, 0.0809, 0.6412], ["Cl", "2i", 0.4309, 0.5562, 0.7053]], "relaxed_in": "r²SCAN+U+rVV10 (U = 1.7 eV on Mn)", "starting_structure": "a calculated one from the Alexandria database"}, "ground_state": {"method": "r²SCAN+U+rVV10", "program": "dft", "energy_above_hull_meV_per_atom": 26, "magnetic_order": "antiferromagnetic"}, "notes_on_the_results": {"notes": ["Electrons: 0.82 mₑ along a, 140 at 7° from c and 1500 at 6° from the normal to the ac plane, with a harmonic mean of 2.45. Their density-of-states mass, with all bands and valleys, is 5.78 mₑ. At the edge's own wavevector, the next band of its spin lies 0.23 eV higher. Among the states within 0.1 eV of the edge, that vertical distance falls to about 0.11 eV.", "Holes: 0.68 mₑ along a, 2600 at 8° from the normal to the ac plane and 14000 at 8° from c, with a harmonic mean of 2.02. Their density-of-states mass, with all bands and valleys, is 5.45 mₑ. At the edge's own wavevector, the next band of its spin lies 0.10 eV lower. Among the states within 0.1 eV of the edge, that vertical distance falls to about 0.08 eV.", "The magnetic cell is twice as large as the crystal's primitive cell. That folds the bands, so the next band can be the same one, brought from another wavevector.", "The remaining notes are on the crystal's structure and ground state.", "The crystal's relaxation moved far from the starting structure."]}, "run_times": {"this_property": ["r²SCAN+U+rVV10 single point with band energies, 6 runs (20 atoms, 112 k-points, spin-polarised): from 14 s (bands at 1 k-point) to 97 s (bands at 320 k-points) on 16 vCPUs, summing to 4.5 min.", "BoltzTraP2, band interpolation and Boltzmann transport (20 atoms, 14 bands, 600 irreducible k-points): 9 s on 4 vCPUs (AMD EPYC).", "Together these used 72 vCPU-minutes."]}}